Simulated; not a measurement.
{"formula": "MoMn2P12", "space_group": "C2/c", "property": "magnetic ground state among collinear orders", "method": {"name": "r²SCAN", "program": "dft", "known_error": "On insulators without a U in our tests, it told rightly whether a magnet has a net moment or is an antiferromagnet in 124 of 135, missed measured ordered moments by 0.4 μB on average, and gave an order to 9 of 22 that really have none."}, "caution": "Some of these results are doubtful; see the notes after them.", "structure": {"cell": {"a": 15.978, "b": 5.719, "c": 10.573, "beta": 115.95}, "sites": [["Mo", "4e", 0, 0.1953, 0.25], ["Mn", "8f", 0.1805, 0.3092, 0.0458], ["P", "8f", 0.0331, 0.4548, 0.9266], ["P", "8f", 0.0616, 0.1399, 0.6668], ["P", "8f", 0.1165, 0.0518, 0.5046], ["P", "8f", 0.1532, 0.325, 0.241], ["P", "8f", 0.1781, 0.3239, 0.8365], ["P", "8f", 0.2271, 0.323, 0.5751]], "relaxed_in": "r²SCAN", "starting_structure": "a calculated one from the Materials Project"}, "values": {"magnetic_order": "none", "kind_of_order_is_decided_in_this_method": true, "net_moment_μB_per_formula_unit": 0.0}, "ground_state": {"method": "r²SCAN", "program": "dft", "energy_above_hull_meV_per_atom": 11}, "notes_on_the_results": {"notes": ["No lower state came from starting with parallel or opposed spins.", "In r²SCAN, a gap as narrow as this crystal's is often half the real one, or less."]}}